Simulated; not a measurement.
{"property": "capture of carriers at a defect's level", "host": "orthorhombic Si₂N₂O", "formula": "Si2N2O", "space_group": "Cmc2_1", "defect": "Co on a site of Si", "symbol": "Co_Si", "level": "(-1/-2)", "series": ["Capture at the levels of Co_Si in orthorhombic Si₂N₂O", "Capture at the (-1/-2) level of Co_Si in orthorhombic Si₂N₂O, alone and with a neighbouring defect", "Capture at the (-1/-2) level of defects on a site of Si in orthorhombic Si₂N₂O", "Capture at the (-1/-2) level of Co on a cation's site, in several hosts"], "method": "Every value is calculated by DFT, and not measured, in our plane-wave PAW DFT code. Each is under its method's name: the screened hybrid HSE06; DD-r²SCAN, which is r²SCAN with a share of 1/ε∞ = 0.311 of unscreened exact exchange; the middle-range hybrid HISS; or plain r²SCAN, whose gap is too narrow. The cell has 160 sites, on r²SCAN's lattice, with one mean-value k-point and smooth cutoffs centred on 510 eV (HSE06 and HISS) and 540 eV (DD-r²SCAN and r²SCAN). Each charge's start came from a search of many sites, shapes and spins in r²SCAN and HSE06. HSE06 relaxed those starts. To find two states that a downhill path joins, one charge's structure is then given the other charge and relaxed. Each method relaxed both states at those spins, and followed each along the line through the minima, with closed shells kept unpolarised. Lower electronic states were searched for at both minima's structures, and not at the other points. The points take a looser SCF tolerance than the default, which moved a test's energy by under 0.2 meV. Where the carrier leaves its orbital on the defect, the difference of the two curves is extended as a straight line. Levels have Kumagai and Oba's correction (Phys. Rev. B 89, 195205), and count from that method's own band edges. The ions beyond the cell are added, as a second vibration that a point charge displaces, to the relaxation energies, Huang–Rhys factors, light, barriers and cross-sections. Cross-sections follow Alkauskas, Yan and Van de Walle (Phys. Rev. B 90, 075202), on each method's anharmonic curves. All take HSE06's electron–phonon coupling with the bands within 26 meV of the edge, uncorrected for the cell's charge, and a point charge's Sommerfeld factor at HSE06's harmonic mean mass. That analysis is by our own code. There is no spin–orbit coupling, dispersion term, vibrational entropy or narrowing of the gap by vibrations.", "lab_check": {"result": "This kind missed most of the marks that were set before it was compared with measurements. Only its levels passed. The figures are HSE06's, mostly for Si, Ge and GaN, and no gate oxide or silicon nitride was checked.", "levels": "Passed in HSE06 and DD-r²SCAN, and missed in the other two. 55 of 57 were found, and missed by 0.13 eV on average (10% of the gap), and by up to 0.67. DD-r²SCAN's missed by 0.13, HISS's by 0.18 and r²SCAN's by 0.28. Differences within a host missed by 0.14 eV, which is 90% of their mean size, though those over 0.2 eV had the right sign in 93% of pairs. The only three in oxides (Ga₂O₃ and ZnO) were all about 0.4 eV too shallow (34 to 71% of their depth). HSE06's gaps of GaN and AlN are 8% too narrow, and the other hybrids' 5 to 16% too wide. Oxides' gaps may be further off.", "relaxation_energies": "Missed. 20 were too large by 0.17 eV on average (53% of the measured mean), as an offset and not a factor, and the other hybrids' were larger still. In GaN about 0.07 eV of that comes from how the measured ones are defined. Changes within a host were good to 28%, and those over 0.1 eV had the right sign in 96% of pairs. Ten phonon energies were 37% too low, largely as they leave out the ions beyond the cell.", "light": "Missed. All 16 energies were too low, by 0.45 eV on average (17%; DD-r²SCAN's missed by 12% and HISS's by 11%) and by up to 1.3 in ZnO, though changes over 0.2 eV within a host all had the right sign. Ten widths in GaN were within 11% on average, but their order was unreliable.", "cross_sections": "Missed badly. 30 of 44 got a value. The 16 that release under three times their relaxation energy were off by a median factor of 10, and by up to 10⁵. The other 14 were off by a median factor of about 6,000, and by up to 10¹⁰ or more, nearly all too low, as were all 7 at attractive centres.", "barriers": "Missed. The cross-sections' own had a value for only 11, which missed by 0.02 eV on average, or as much as their size. Of the 16 classical barriers on the curves, 8 were under 0.1 eV, and the rest were 0.12 to 2.3 eV. So a high barrier or a small cross-section here doesn't show that the real capture is slow."}, "known_error": "A random sample, of 69 levels of 25 defects, was repeated in HSE06 in a cell about twice as large, at one k-point. In gaps over 2 eV the levels moved by 0.3% of the gap on average, the relaxation energies by 1.5% of their mean and the barriers by 5% of theirs. In narrower gaps those were 1.3%, 7% and 27%, the last mostly in a few cases. Cross-sections typically moved under twofold, but at worst by over 10⁵ (in Ge). By the later, fuller set of those repeats, about one in nine distances between the minima, and one in seven Huang–Rhys factors, moved by 10% or more. Searching 26 crossings in all coordinates changed their barriers by about 20% of their mean, and lowered 5 by over 0.1 eV. In a small cell, VASP's HSE06 repeated 172 sums of the two relaxation energies to 0.3% of their mean in the wider gaps, and to 0.5% in the narrower. In one more it ended in another electronic state, and was 55% higher. A barrier that rests on an extended curve is rough. Searching 47 defects again, with three times the random moves, found a state that was over 0.1 eV lower at 5 of their 154 stable charges (3%), all in oxides.", "definitions": "Q is the mass-weighted distance along the straight line from the higher charge's minimum (x = 0) to the lower's (x = 1). A charge's relaxation energy is its energy at the other's structure above its own minimum. Its phonon energy is from the cell's curvature along Q about that minimum, and its Huang–Rhys factor counts the phonons in its relaxation. A barrier on the curves is the least classical energy at which the two states meet, with the carrier at its band's edge. Tunnelling or a crossing off the line can make a real activation energy far lower, and a repulsive centre's field adds to it. Marcus's is (released − λ)²/4λ, for the mean relaxation energy λ, where the two are within twofold. A capture is inverted if it releases more than the final charge's relaxation energy. Light's energies are vertical ones, between the level and that band's edge. They're given where they lie in the gap and both charges keep the carrier on the defect, and don't show that it glows. A width is at half height, for a Gaussian. It takes one vibration along the line for all those in the cell, and so is narrower than they would give wherever soft and stiff ones both take part. A cross-section is for direct capture by many phonons alone, into one final structure, and is the coefficient over √(3kT/m), with the density-of-states mass. It leaves out capture through excited or hydrogen-like states, other vibrations, Auger capture and light, so a real one can be far larger. The carrier is taken to be in its band, though many oxides trap holes by themselves. A host's atom between the sites, with an empty site beside it, has sometimes just swung aside by about 1 Å, with its bonds whole. A small v is a vacancy.", "band_gap_eV": {"HSE06": 6.6, "DD-r²SCAN": 8.05, "HISS": 7.43, "r²SCAN": 5.63}, "level_above_valence_band_eV": {"HSE06": 3.52, "DD-r²SCAN": 4.24, "HISS": 3.76, "r²SCAN": 3.19}, "distance_between_the_minima_u½Å": {"HSE06": 1.27, "DD-r²SCAN": 1.31, "HISS": 1.29, "r²SCAN": 1.18}, "longest_move_of_an_atom_Å": {"HSE06": 0.17, "DD-r²SCAN": 0.18, "HISS": 0.17, "r²SCAN": 0.15}, "part_of_each_relaxation_energy_from_ions_beyond_the_cell_eV": 0.24, "states": [{"charge": -1, "net_spin_μB": 4, "structure_in_HSE06": "One Co lies on a 4-fold site of Si, with 1 O at 1.79 Å and 3 N at 1.88 to 1.89 Å.", "relaxation_energy_eV": {"HSE06": 0.77, "DD-r²SCAN": 0.84, "HISS": 0.84, "r²SCAN": 0.69}, "phonon_energy_meV": {"HSE06": 53, "DD-r²SCAN": 55, "HISS": 56, "r²SCAN": 53}, "Huang_Rhys_factor": {"HSE06": 12.0, "DD-r²SCAN": 13.0, "HISS": 13.0, "r²SCAN": 10.0}}, {"charge": -2, "net_spin_μB": 3, "structure_in_HSE06": "One Co lies on a 4-fold site of Si, with 1 O at 1.87 Å and 3 N at 1.95 to 1.96 Å.", "relaxation_energy_eV": {"HSE06": 0.75, "DD-r²SCAN": 0.82, "HISS": 0.81, "r²SCAN": 0.68}, "phonon_energy_meV": {"HSE06": 51, "DD-r²SCAN": 52, "HISS": 53, "r²SCAN": 51}, "Huang_Rhys_factor": {"HSE06": 12.0, "DD-r²SCAN": 13.0, "HISS": 13.0, "r²SCAN": 10.0}}], "electron_capture": {"reaction": "Co_Si(-1) + e⁻ → Co_Si(-2)", "centre": "repulsive", "energy_released_eV": {"HSE06": 3.08, "DD-r²SCAN": 3.81, "HISS": 3.67, "r²SCAN": 2.44}, "barrier_on_the_curves_eV": {"DD-r²SCAN": "over 2.5", "HISS": "over 2.5"}, "Marcus's_barrier_eV": {"HSE06": 1.77, "DD-r²SCAN": "over 2.5", "HISS": 2.45, "r²SCAN": 1.13}, "emitted_light_eV": {"HSE06": 2.33, "DD-r²SCAN": 2.99, "HISS": 2.85, "r²SCAN": 1.76}, "its_width_at_0_K_eV": {"HSE06": 0.56, "DD-r²SCAN": 0.58, "HISS": 0.59, "r²SCAN": 0.55}, "absorbed_light_that_frees_the_carrier_eV": {"HSE06": 3.84, "DD-r²SCAN": 4.65, "HISS": 4.51, "r²SCAN": 3.13}, "doubts_on_the_cross_section": "In HSE06 the capture releases over three times its relaxation energy, where one vibration gives far too little, and other routes usually take over.", "direct_multiphonon_cross_section_at_300_K_cm²": {"HSE06": "under 1e-24", "DD-r²SCAN": "under 1e-24", "HISS": "under 1e-24", "r²SCAN": "under 1e-24"}, "in_HSE06": {"coupling_eV_per_u½Å": 0.0086, "coupling_taken_at": "Co_Si(-2)", "Sommerfeld_factor_at_300_K": 0.00042}}, "hole_capture": {"reaction": "Co_Si(-2) + h⁺ → Co_Si(-1)", "centre": "attractive", "energy_released_eV": {"HSE06": 3.52, "DD-r²SCAN": 4.24, "HISS": 3.76, "r²SCAN": 3.19}, "barrier_rests_on_an_extended_curve_in": "DD-r²SCAN and HISS", "barrier_on_the_curves_eV": {"HSE06": "over 2.5", "DD-r²SCAN": "over 2.5", "HISS": "over 2.5"}, "Marcus's_barrier_eV": {"HSE06": "over 2.5", "DD-r²SCAN": "over 2.5", "HISS": "over 2.5", "r²SCAN": 2.28}, "emitted_light_eV": {"HSE06": 2.75, "DD-r²SCAN": 3.4, "HISS": 2.92, "r²SCAN": 2.5}, "its_width_at_0_K_eV": {"HSE06": 0.57, "DD-r²SCAN": 0.59, "HISS": 0.59, "r²SCAN": 0.55}, "absorbed_light_that_frees_the_carrier_eV": {"HSE06": 4.27, "DD-r²SCAN": 5.06, "HISS": 4.58, "r²SCAN": 3.87}, "doubts_on_the_cross_section": "In HSE06 the capture releases over three times its relaxation energy, where one vibration gives far too little, and other routes usually take over. An attractive centre often captures much faster through its hydrogen-like states.", "direct_multiphonon_cross_section_at_300_K_cm²": {"HSE06": "under 1e-24", "DD-r²SCAN": "under 1e-24", "HISS": "under 1e-24", "r²SCAN": "under 1e-24"}, "in_HSE06": {"coupling_eV_per_u½Å": 0.011, "coupling_taken_at": "Co_Si(-1)", "Sommerfeld_factor_at_300_K": 82.0}}, "agreement_between_methods": {"the_level_lies": {"in the gap's upper half": "HSE06, DD-r²SCAN, HISS and r²SCAN"}, "the_lower_barrier_on_the_curves_is": {"the electron's": "HSE06 and r²SCAN", "neither, within 0.05 eV or both too high": "DD-r²SCAN and HISS"}, "the_electron's_capture_is": {"inverted": "HSE06, DD-r²SCAN, HISS and r²SCAN"}, "the_hole's_capture_is": {"inverted": "HSE06, DD-r²SCAN, HISS and r²SCAN"}, "range_of_λ_among_the_hybrids_as_percent_of_its_mean": 9}, "atoms_in_HSE06": {"orbital_that_takes_the_carrier": "By Löwdin's projections at x = 0.5 and one k-point, which can make like atoms differ, it has 82% on Co1 (mostly d) and 5% on N1 (mostly p), and 0% on the half of the atoms that is furthest from the defect.", "bonds_and_near_distances_that_change_most_Å_from_-1_to_-2": ["N3–Co1 1.885 → 1.965", "O1–Co1 1.793 → 1.865", "N2–Co1 1.885 → 1.957", "N1–Co1 1.881 → 1.949", "N1–Si2 1.678 → 1.644", "Si1–N3 1.679 → 1.645"], "columns": "atom | place at x = 0, in Å from the defect's middle | move to x = 1, in Å | moments at x = 0 and 1, in μB | Bader charges likewise", "nearest_atoms": ["Co1 | 0.00 0.00 0.00 | 0.03 0.02 -0.01 | 3.05 2.61 | 1.58 1.26", "O1 | 1.70 0.50 0.30 | 0.06 0.07 0.14 | 0.19 0.08 | -1.49 -1.56", "N1 | -0.41 -0.21 -1.82 | 0.01 0.01 -0.08 | 0.17 0.05 | -2.15 -2.27", "N2 | -1.17 1.25 0.79 | -0.07 0.02 0.00 | 0.15 0.06 | -2.17 -2.27", "N3 | -0.45 -1.66 0.77 | 0.05 -0.07 0.01 | 0.17 0.06 | -2.15 -2.27", "Si1 | -0.08 -1.72 2.40 | 0.00 0.00 -0.02 | 0.03 0.01 | 3.23 3.23", "Si2 | -1.34 1.03 -2.46 | 0.01 -0.01 0.00 | 0.02 0.01 | 3.23 3.23", "N4 | 4.20 1.16 0.73 | 0.08 -0.01 -0.01 | 0.01 0.00 | -2.39 -2.39"]}, "curves_in_HSE06": {"columns": "x | Q in u½Å | the cell's energy in eV above its own minimum, of Co_Si(-1) | of Co_Si(-2). Brackets mark a point that the curve leaves out, as one charge's electrons are changing their state there or before it, and a dash one that wasn't obtained.", "points": ["-2.13 | -2.70 | 2.604 | 5.148", "-1.57 | -2.00 | 1.404 | 3.460", "-1.04 | -1.32 | 0.605 | 2.158", "-0.51 | -0.65 | 0.144 | 1.173", "0.00 | 0.00 | 0.000 | 0.509", "0.25 | 0.32 | 0.034 | 0.285", "0.50 | 0.63 | 0.134 | 0.126", "0.75 | 0.95 | 0.298 | 0.031", "1.00 | 1.27 | 0.526 | 0.000", "1.53 | 1.94 | 1.204 | 0.137", "2.11 | 2.67 | 2.239 | 0.594", "2.71 | 3.44 | 3.607 | 1.392", "3.36 | 4.26 | 5.353 | 2.591"]}, "host_crystal": {"primitive_cell_Å": ["0.0000 0.0000 4.8559", "4.4423 2.7505 0.0000", "-4.4423 2.7505 0.0000"], "supercell_matrix": [[-2, 2, 1], [-2, -2, -1], [0, -2, 1]], "nearest_image_Å": 13.5, "means_over_directions_in_r²SCAN": {"optical_permittivity": 3.21, "static_permittivity": 5.98, "mean_longitudinal_optical_phonon_meV": 130}, "masses_of_one_band_and_valley_in_HSE06": {"electron": {"density_of_states": 0.46, "harmonic_mean": 0.46}, "hole": {"density_of_states": 2.3, "harmonic_mean": 2.3}}}, "run_times": ["HSE06 relaxation and search for lower electronic states in our DFT code, 3 runs (160 atoms): 26 to 38 s each on one H100.", "HSE06 in our DFT code: both charges' relaxations, the points of both curves, and the searches for lower electronic states (160 atoms): 242 s on one H100.", "HSE06 relaxation of the perfect supercell, and band edges in the primitive cell, in our DFT code (160 atoms): 15 s on one H200.", "HSE06 electron–phonon couplings with the band edges in our DFT code (160 atoms): 192 s on one H100.", "DD-r²SCAN in our DFT code: both charges' relaxations, the points of both curves, and the searches for lower electronic states (160 atoms): 355 s on one H100.", "DD-r²SCAN relaxation of the perfect supercell, and band edges in the primitive cell, in our DFT code (160 atoms): 26 s on one H200.", "HISS in our DFT code: both charges' relaxations, the points of both curves, and the searches for lower electronic states (160 atoms): 375 s on one H100.", "HISS relaxation of the perfect supercell, and band edges in the primitive cell, in our DFT code (160 atoms): 36 s on one H200.", "r²SCAN in our DFT code: both charges' relaxations, the points of both curves, and the searches for lower electronic states (160 atoms): 968 s on 32 vCPUs (AMD EPYC 9755).", "r²SCAN relaxation of the perfect supercell, and band edges in the primitive cell, in our DFT code (160 atoms): 18 s on 32 vCPUs (AMD EPYC)."]}